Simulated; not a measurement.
{"formula": "CuSnAs2", "space_group": "Pmn2_1", "property": "relaxed structure and formation energy", "method": {"name": "r²SCAN", "program": "dft", "known_error": "On compounds other than oxides and halides in our tests, it missed measured formation enthalpies by 0.06 eV per atom and volumes by 1.6% on average. Its competing phases and elements may have used any of our builds. Put on one zero, their energies agreed within 0.13 meV per atom in nine of ten, but about one magnetic run in fifty ended in another state."}, "notes": ["A learned potential took the relaxation's first steps, and DFT finished it. No distortion of lower symmetry was looked for, except any that an order of spins or orbitals brings, so the crystal may be unstable against one.", "The values with spin–orbit coupling rest on a further run, with no atom moved. All the others leave it out.", "The hull is built from a list of measured and predicted phases of these elements, in the same method. Most of those were relaxed by a learned potential and then loosely by DFT, which in a few left the potential's cell as it was.", "In our tests the cohesive energies of 22 transition metals missed by 0.4 eV per atom on average, and a compound carries its elements' errors in proportion.", "The states at the Fermi level are averaged over about 0.1 eV.", "A label such as As1 counts that element's sites, in the structure's order.", "The formation energy is relative to fcc Cu, grey Sn and black As (not its usual form).", "Our list of phases has no other structure of this formula, so none was compared.", "r²SCAN puts grey tin, the reference for Sn, about 0.1 eV per atom too far below white tin, the metal (against the real difference in Mehl et al., arXiv:2010.07168). So a metal's formation energy can be about 0.1 eV too high for each Sn atom, as our fit to measured intermetallics also finds, with a wide scatter. That changes its energy above the hull only where elemental Sn is a competing phase."], "structure": {"cell": {"a": 4.121, "b": 8.253, "c": 5.581}, "sites": [["Cu", "2a", 0, 0.1146, 0], ["Sn", "2a", 0, 0.6465, 0.0409], ["As", "2a", 0, 0.353, 0.2387], ["As", "2a", 0, 0.9101, 0.2993]], "relaxed_in": "r²SCAN", "before_relaxation": {"source": "a calculated one from the Alexandria database", "space_group": "Pmn2_1", "cell": {"a": 4.173, "b": 8.335, "c": 5.659}, "sites": [["Cu", "2a", 0, 0.115, 0], ["Sn", "2a", 0, 0.6463, 0.0431], ["As", "2a", 0, 0.3517, 0.2406], ["As", "2a", 0, 0.9114, 0.3017]]}}, "values": {"formation_energy_eV_per_atom": -0.003, "energy_above_hull_meV_per_atom": 74, "cohesive_energy_eV_per_atom": 3.23, "band_gap_eV": 0.0, "states_at_fermi_level_per_eV_per_atom": 0.44, "unenhanced_sommerfeld_coefficient_mJ_per_K2_per_mol_of_atoms": 1.04, "density_g_per_cm3": 5.81, "volume_Å3_per_atom": 23.73, "magnetic_order": "none", "formation_energy_with_spin_orbit_eV_per_atom": -0.002, "band_gap_with_spin_orbit_eV": 0.0, "states_at_fermi_level_with_spin_orbit_per_eV_per_atom": 0.44, "dimensions_of_bonding": 3, "is_polar": true, "nearest_neighbours_Å": {"Cu–As": 2.35, "Sn–As": 2.61}, "neighbours": {"Cu": "4 As (2 at 2.35, 1 at 2.37 and 1 at 2.38 Å) [CuAs₄ tetrahedron, angles 101 to 122°]", "Sn": "4 As (1 at 2.61 and 3 at 2.66 Å) [SnAs₄ tetrahedron, angles 101 to 122°]", "As1": "1 Cu at 2.38 Å and 3 Sn at 2.66 Å", "As2": "3 Cu (2 at 2.35 and 1 at 2.37 Å) and 1 Sn at 2.61 Å"}, "shortest_distances_of_other_pairs_Å": {"Cu–Sn": 3.83, "Cu–Cu": 3.95}, "lowest_mixture_of_other_formulas": [{"formula": "CuSn2As3", "space_group": "Cc", "share_of_atoms": 0.75, "formation_energy_eV_per_atom": -0.101, "structure_is_from": "Alexandria"}, {"formula": "CuAs10", "space_group": "P-1", "share_of_atoms": 0.138, "formation_energy_eV_per_atom": -0.011, "structure_is_by_analogy": true}, {"formula": "Cu", "share_of_atoms": 0.113}], "energy_above_that_mixture_meV_per_atom": 74}, "notes_on_the_results": {"notes": ["Through its 4 As, Cu shares corners with 6 Cu (Cu–As–Cu 113 to 122°) and 6 Sn. Through its 4 As, Sn shares corners with 6 Cu and 6 Sn (Sn–As–Sn 101 to 105°).", "No lower state came from starting with parallel or opposed spins."]}, "run_times": {"relaxation_and_ground_state": ["The learned potential PET-MAD, first guess at the structure, which DFT may not use (8 atoms): 16 s on 4 vCPUs (AMD EPYC).", "r²SCAN single point, 8 runs (8 atoms): from 8 s (180 k-points, light settings) to 20 s (480 k-points) on 4 vCPUs (AMD EPYC), summing to 99 s.", "r²SCAN single point, 4 runs (16 atoms, spin-polarised, light settings): from 12 s to 29 s (both of those: 108 k-points) on 16 vCPUs, summing to 80 s.", "r²SCAN relaxation, 2 runs (8 atoms): 26 s (480 k-points, 4 steps) and 27 s (210 k-points, 7 steps) on 16 vCPUs (Intel Xeon).", "r²SCAN single point with band energies (8 atoms, 240 k-points, bands at 225 k-points): 10 s on 16 vCPUs (AMD EPYC).", "r²SCAN single point with density of states (8 atoms, 108 k-points, 864-point k-mesh for the density of states): 16 s on 4 vCPUs (AMD EPYC).", "r²SCAN+SOC single point with density of states (8 atoms, 108 k-points, 864-point k-mesh for the density of states): 41 s on 16 vCPUs (Intel Xeon).", "Together these used 58 vCPU-minutes."]}}